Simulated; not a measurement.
{"formula": "Zn2TeSe", "space_group": "I-42d", "property": "point defect", "of": {"defect": "Te vacancy"}, "method": {"name": "HSE06 supercell at one k-point, with the atoms held where r²SCAN+rVV10 left them after a search in PBEsol, and corrected for its size", "program": "VASP 6.6.1, with our DFT code for the band gap and the permittivities, and pydefect 0.10.1 for the correction", "known_error": "Seven anion vacancies' levels were 0.5 eV from measured ones on average."}, "notes": ["Charges from +2 to −2 were calculated, in a supercell of 48 atoms whose images lie 11.0 Å apart. There, at one mean-value k-point, away from Γ, VASP relaxed 14 defect structures with PBEsol, and then, with r²SCAN+rVV10, the best at each charge that the defect held. A relaxation stops, often at its first step in the second functional, once it is predicted to gain under 4 meV more in the first or 8 meV in the second, and that gain is counted. One that runs out of steps may have up to 50 meV left. The size correction (after Kumagai and Oba) uses a static permittivity of 10.0.", "Only the nearest neighbours are listed, so longer bonds may be left out.", "The remaining notes are on the crystal's structure and ground state.", "The gap in r²SCAN+rVV10 is typically 20 to 30% too narrow, by our tests.", "With spin–orbit coupling a gap in r²SCAN+rVV10 is usually too narrow, so it needn't be nearer the real one than the gap without."], "values": {"host_band_gap_eV": 2.28, "stable_charges": [2, 0, -2], "transition_levels": [{"charges": "+2/0", "above_valence_band_eV": 1.16, "below_conduction_band_eV": 1.13}, {"charges": "0/-2", "above_valence_band_eV": 1.86, "below_conduction_band_eV": 0.42}]}, "structure": {"cell": {"a": 5.861, "c": 11.712}, "sites": [["Zn", "8d", 0.274, 0.25, 0.125], ["Te", "4a", 0, 0, 0], ["Se", "4b", 0, 0, 0.5]], "relaxed_in": "r²SCAN+rVV10", "starting_structure": "a calculated one from the Alexandria database"}, "ground_state": {"method": "r²SCAN+rVV10", "program": "our DFT code", "energy_above_hull_meV_per_atom": 14, "magnetic_order": "none"}, "notes_on_the_results": {"notes": ["VASP then ran HSE06 on five of the defect's structures and on the perfect cell, with the atoms held. Those are the states that were stable in r²SCAN or might become so, and the hybrid hasn't tested any other charge. The valence-band top is the perfect cell's highest level, moved by r²SCAN's step from its k-point to the true top, and the gap of 2.3 eV is HSE06's by our DFT code. These values leave out spin–orbit coupling, which narrows the ground state's gap by 0.19 eV.", "As the Fermi level rises through the gap, the defect's charge goes from +2 to 0, then −2. (+2/0) lies 1.16 eV above the valence-band top and 1.13 eV below the conduction-band bottom. It takes more than one electron at once (negative U), and there the charge +1 lies 0.50 eV higher. (0/−2) lies 1.86 eV above the valence-band top and 0.42 eV below the conduction-band bottom. It takes more than one electron at once (negative U), and there the charge −1 lies 0.25 eV higher.", "Counting from the valence-band top, the study from r²SCAN+rVV10's energies, in the same gap, has (+2/0) at 1.00 eV; (0/−2) at 1.69 eV.", "At a charge of +2, its 4 nearest Zn (at first 2.62 Å away) move about 0.55 Å outwards. At a charge of 0, one Zn atom nearby moves 1.1 Å towards the site, and then has 1 Zn at 2.47 Å, 1 Se at 2.57 Å and 1 Te at 2.73 Å, while one other Zn atom moves 0.7 Å towards the site. At a charge of −2, one Zn atom nearby moves 1.4 Å, and then has 1 Zn at 2.41 Å, 1 Se at 2.60 Å and 1 Te at 2.73 Å, while one other Zn atom moves 1.4 Å towards the site.", "The remaining notes are on the crystal's structure and ground state.", "An estimate puts this formula's other structure higher. It rests on a stored DFT result in our DFT code's r²SCAN, shifted by a fit to the scale of our DFT code's r²SCAN+rVV10. Only the shift depends on a structure that a learned potential relaxed."]}, "run_times": {"this_property": ["Our DFT code, r²SCAN single point, 2 runs (8 atoms): 8 s (75 k-points) and 12 s (200 k-points) on 4 vCPUs (AMD EPYC).", "Our DFT code, r²SCAN single point with band energies, 3 runs (8 atoms): from 9 s (75 k-points, bands at 13 k-points) to 35 s (75 k-points, bands at 49 k-points) on 4 vCPUs, summing to 61 s.", "Our DFT code, HSE06 single point with band energies (8 atoms, 75 k-points, bands at 1 k-point): 37 s on 16 vCPUs (AMD EPYC).", "Our DFT code, r²SCAN DFPT Γ-point phonons, permittivity and Born charges with their ground state (8 atoms, 75 k-points, 7×7×7 k-mesh for the density and further k-points of its own for the field's response): 44 s on 16 vCPUs (AMD EPYC).", "pydefect, finite-size charge corrections, 19 runs: 2 to 3 s each on 4 vCPUs, summing to 43 s.", "Its runs, timed or not, include those on the perfect crystal, and the semilocal search for the defect's structures."]}}